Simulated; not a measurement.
{"formula": "WTe2", "space_group": "P-6m2", "property": "refractive index and optical absorption", "method": {"name": "r²SCAN+rVV10 by independent particles, moved to HSE06's gap, without excitons, local fields, phonons or spin–orbit coupling", "program": "dft", "known_error": "In our tests on 54 crystals with direct gaps over 1.2 eV, it missed the refractive index measured below the gap by 3% on average, while Abbe numbers were about a quarter too high, and absorption near the edge was often only half the measured."}, "notes": ["Local fields would lower the index and the absorption most for light polarised perpendicular to its layers. In our tests on four layered semiconductors, that index less the one within the layers was 0.2 to 0.6 too high, so a large birefringence may be half the real one, and a small one many times too small or of the wrong sign. If p, d or f levels of W and Te form a band edge, spin–orbit coupling mixes them, which can shrink the spread between polarisations.", "The onsets share the error of HSE06's gap. In our tests on 150 semiconductors to which it gave 1 to 4 eV, HSE06 missed the measured gap by 0.3 eV on average, and was up to about 1 eV too narrow in ionic ones.", "The remaining notes are on the crystal's structure and ground state.", "Without spin–orbit coupling, a narrow gap in r²SCAN+rVV10 of a compound of Sb, Te, Hg or Tl can be too wide as well as too narrow.", "With spin–orbit coupling a gap in r²SCAN+rVV10 is usually too narrow, so it needn't be nearer the real one than the gap without."], "caution": "Some of these results are doubtful; see the notes after them.", "structure": {"cell": {"a": 3.535, "c": 7.843}, "sites": [["W", "1a", 0, 0, 0], ["Te", "2h", "1/3", "2/3", 0.2296]], "relaxed_in": "r²SCAN+rVV10", "starting_structure": "a calculated one from the Alexandria database"}, "values": {"refractive_index_at_long_wavelengths": 3.5, "electronic_permittivity": 12.4, "refractive_index_at_589_nm": 4.36, "refractive_index_at_589_nm_by_polarisation": {"across c": 4.91, "along c": 3.25}, "birefringence_at_long_wavelengths": 0.88, "birefringence_at_589_nm": 1.666, "abbe_number": null, "onset_of_direct_absorption_at_1_per_μm_eV": 1.45, "onset_above_band_gap_eV": 0.0, "onset_of_direct_absorption_at_10_per_μm_eV": 2.1, "direct_absorption_at_589_nm_per_μm": 10, "efficiency_of_an_ideal_solar_cell_0.5_μm_thick_by_direct_absorption_percent": 32.5}, "ground_state": {"method": "r²SCAN+rVV10", "program": "dft", "energy_above_hull_meV_per_atom": 65, "magnetic_order": "none"}, "notes_on_the_results": {"notes": ["Every transition is moved up by 0.30 eV, which makes the least direct gap 1.45 eV, as in HSE06. That is also its band gap.", "The transition across r²SCAN+rVV10's least direct gap, at H, is allowed: its Kane energy 2|p|²/m is 2.30 eV, as a mean over polarisations (3.4 across c and 0.00 along c).", "Some polarisation reaches 1 per μm at 1.45 eV, and at 2.24 eV all of them do, a spread of 0.79 eV. By axis, it is first reached at 1.45 eV across c and 2.24 eV along c.", "Up to 8 eV, the mean ε₂, smoothed by 0.1 eV, has peaks of 13 at 2.6 eV, 16 at 4.7 eV and 12 at 5.6 eV.", "Light of 589 nm lies above the direct gap, so the index there is the real part of a complex one, which we haven't tested and which can change fast with the wavelength. The mean index rises by 0.0984 from 656 to 486 nm, for an Abbe number of 34.3, which doesn't count, since the crystal absorbs at or near those wavelengths.", "The mean indices, the absorption, its onsets and the efficiency are from n and k averaged over the three principal polarisations, whose permittivities are the eigenvalues of the complex tensor. The electronic permittivity is the mean of those eigenvalues in the static limit, and so needn't be the mean index squared. At 589 nm the three polarisations have indices of 3.25, 4.91 and 4.91, and coefficients 4πk/λ of 0.06, 16 and 16 per μm. Where the polarisations differ much, a real film or powder can be far from their mean, depending on its grains' size and orientation.", "Sunlight (AM1.5G) offers 30.8 mA/cm² above the band gap of 1.45 eV, of which a film 500 nm thick on a mirror, with no reflection at its front, absorbs 30.6. With only the radiative loss of a perfect absorber with that gap, a film's efficiency would be 32.5%.", "Spin–orbit coupling, which is left out, narrows the least direct gap by 0.43 eV, and may move the onsets by as much. A solar cell's efficiency could be far from this one.", "The remaining notes are on the crystal's structure and ground state.", "The crystal lies 65 meV per atom above another structure of this formula, one from the Materials Project in space group Pmn2_1."]}, "run_times": {"this_property": ["HSE06 single point with band energies (3 atoms, 256 k-points, bands at 3 k-points): 16 s on 16 vCPUs (AMD EPYC).", "r²SCAN+rVV10 single point with independent-particle optics, 2 runs (3 atoms, 256 k-points): 9 s (1 k-point for the optics, 11 empty bands) and 48 s (21 empty bands, k·p interpolation between the k-points) on 4 vCPUs (AMD EPYC).", "Together these used 8.1 vCPU-minutes."]}}